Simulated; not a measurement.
{"property": "capture of carriers at a defect's level", "host": "Hf₀.₅Zr₀.₅O₂ in hafnia's polar orthorhombic form, with Hf and Zr in alternate (001) planes", "formula": "HfZrO4", "space_group": "Pc", "defect": "Sb on a site of Hf", "symbol": "Sb_Hf", "level": "(+1/0)", "series": ["Capture at the levels of Sb_Hf in Hf₀.₅Zr₀.₅O₂ in hafnia's polar orthorhombic form, with Hf and Zr in alternate (001) planes", "Capture at the (+1/0) level of Sb_Hf in Hf₀.₅Zr₀.₅O₂ in hafnia's polar orthorhombic form, with Hf and Zr in alternate (001) planes, alone and with a neighbouring defect", "Capture at the (+1/0) level of defects on a site of Hf in Hf₀.₅Zr₀.₅O₂ in hafnia's polar orthorhombic form, with Hf and Zr in alternate (001) planes", "Capture at the (+1/0) level of Sb on a cation's site, in several hosts"], "method": "Every value is calculated by DFT, and not measured, in our plane-wave PAW DFT code. Each is under its method's name: the screened hybrid HSE06; DD-r²SCAN, which is r²SCAN with a share of 1/ε∞ = 0.205 of unscreened exact exchange; the middle-range hybrid HISS; or plain r²SCAN, whose gap is too narrow. The cell has 144 sites, on r²SCAN's lattice, with one mean-value k-point and smooth cutoffs centred on 510 eV (HSE06 and HISS) and 540 eV (DD-r²SCAN and r²SCAN). Each charge's start came from a search of many sites, shapes and spins in r²SCAN and HSE06. HSE06 relaxed those starts. To find two states that a downhill path joins, one charge's structure is then given the other charge and relaxed. Each method relaxed both states at those spins, and followed each along the line through the minima, with closed shells kept unpolarised. Lower electronic states were searched for at both minima's structures, and not at the other points. The points take a looser SCF tolerance than the default, which moved a test's energy by under 0.2 meV. Where the carrier leaves its orbital on the defect, the difference of the two curves is extended as a straight line. Levels have Kumagai and Oba's correction (Phys. Rev. B 89, 195205), and count from that method's own band edges. The ions beyond the cell are added, as a second vibration that a point charge displaces, to the relaxation energies, Huang–Rhys factors, light, barriers and cross-sections. Cross-sections follow Alkauskas, Yan and Van de Walle (Phys. Rev. B 90, 075202), on each method's anharmonic curves. All take HSE06's electron–phonon coupling with the bands within 26 meV of the edge, uncorrected for the cell's charge, and a point charge's Sommerfeld factor at HSE06's harmonic mean mass. That analysis is by our own code. There is no spin–orbit coupling, dispersion term, vibrational entropy or narrowing of the gap by vibrations.", "lab_check": {"result": "This kind missed most of the marks that were set before it was compared with measurements. Only its levels passed. The figures are HSE06's, mostly for Si, Ge and GaN, and no gate oxide or silicon nitride was checked.", "levels": "Passed in HSE06 and DD-r²SCAN, and missed in the other two. 55 of 57 were found, and missed by 0.13 eV on average (10% of the gap), and by up to 0.67. DD-r²SCAN's missed by 0.13, HISS's by 0.18 and r²SCAN's by 0.28. Differences within a host missed by 0.14 eV, which is 90% of their mean size, though those over 0.2 eV had the right sign in 93% of pairs. The only three in oxides (Ga₂O₃ and ZnO) were all about 0.4 eV too shallow (34 to 71% of their depth). HSE06's gaps of GaN and AlN are 8% too narrow, and the other hybrids' 5 to 16% too wide. Oxides' gaps may be further off.", "relaxation_energies": "Missed. 20 were too large by 0.17 eV on average (53% of the measured mean), as an offset and not a factor, and the other hybrids' were larger still. In GaN about 0.07 eV of that comes from how the measured ones are defined. Changes within a host were good to 28%, and those over 0.1 eV had the right sign in 96% of pairs. Ten phonon energies were 37% too low, largely as they leave out the ions beyond the cell.", "light": "Missed. All 16 energies were too low, by 0.45 eV on average (17%; DD-r²SCAN's missed by 12% and HISS's by 11%) and by up to 1.3 in ZnO, though changes over 0.2 eV within a host all had the right sign. Ten widths in GaN were within 11% on average, but their order was unreliable.", "cross_sections": "Missed badly. 30 of 44 got a value. The 16 that release under three times their relaxation energy were off by a median factor of 10, and by up to 10⁵. The other 14 were off by a median factor of about 6,000, and by up to 10¹⁰ or more, nearly all too low, as were all 7 at attractive centres.", "barriers": "Missed. The cross-sections' own had a value for only 11, which missed by 0.02 eV on average, or as much as their size. Of the 16 classical barriers on the curves, 8 were under 0.1 eV, and the rest were 0.12 to 2.3 eV. So a high barrier or a small cross-section here doesn't show that the real capture is slow."}, "known_error": "A random sample, of 69 levels of 25 defects, was repeated in HSE06 in a cell about twice as large, at one k-point. In gaps over 2 eV the levels moved by 0.3% of the gap on average, the relaxation energies by 1.5% of their mean and the barriers by 5% of theirs. In narrower gaps those were 1.3%, 7% and 27%, the last mostly in a few cases. Cross-sections typically moved under twofold, but at worst by over 10⁵ (in Ge). By the later, fuller set of those repeats, about one in nine distances between the minima, and one in seven Huang–Rhys factors, moved by 10% or more. Searching 26 crossings in all coordinates changed their barriers by about 20% of their mean, and lowered 5 by over 0.1 eV. In a small cell, VASP's HSE06 repeated 172 sums of the two relaxation energies to 0.3% of their mean in the wider gaps, and to 0.5% in the narrower. In one more it ended in another electronic state, and was 55% higher. A barrier that rests on an extended curve is rough. Searching 47 defects again, with three times the random moves, found a state that was over 0.1 eV lower at 5 of their 154 stable charges (3%), all in oxides.", "definitions": "Q is the mass-weighted distance along the straight line from the higher charge's minimum (x = 0) to the lower's (x = 1). A charge's relaxation energy is its energy at the other's structure above its own minimum. Its phonon energy is from the cell's curvature along Q about that minimum, and its Huang–Rhys factor counts the phonons in its relaxation. A barrier on the curves is the least classical energy at which the two states meet, with the carrier at its band's edge. Tunnelling or a crossing off the line can make a real activation energy far lower, and a repulsive centre's field adds to it. Marcus's is (released − λ)²/4λ, for the mean relaxation energy λ, where the two are within twofold. A capture is inverted if it releases more than the final charge's relaxation energy. Light's energies are vertical ones, between the level and that band's edge. They're given where they lie in the gap and both charges keep the carrier on the defect, and don't show that it glows. A width is at half height, for a Gaussian. It takes one vibration along the line for all those in the cell, and so is narrower than they would give wherever soft and stiff ones both take part. A cross-section is for direct capture by many phonons alone, into one final structure, and is the coefficient over √(3kT/m), with the density-of-states mass. It leaves out capture through excited or hydrogen-like states, other vibrations, Auger capture and light, so a real one can be far larger. The carrier is taken to be in its band, though many oxides trap holes by themselves. A host's atom between the sites, with an empty site beside it, has sometimes just swung aside by about 1 Å, with its bonds whole. A small v is a vacancy.", "notes_with_values_in_HSE06_unless_they_name_another_method": ["In this host HSE06 traps a hole with no defect, about 0.35 eV from its band's edge. So a defect binds one only by as much as its level is deeper than that.", "Some of these results are doubtful; see the notes after them."], "band_gap_eV": {"HSE06": 5.62, "DD-r²SCAN": 6.33, "HISS": 6.49, "r²SCAN": 4.47}, "level_above_valence_band_eV": {"HSE06": 3.59, "DD-r²SCAN": 4.05, "HISS": 4.37, "r²SCAN": 2.77}, "distance_between_the_minima_u½Å": {"HSE06": 2.78, "DD-r²SCAN": 2.97, "HISS": 3.1, "r²SCAN": 2.46}, "longest_move_of_an_atom_Å": {"HSE06": 0.32, "DD-r²SCAN": 0.37, "HISS": 0.38, "r²SCAN": 0.3}, "part_of_each_relaxation_energy_from_ions_beyond_the_cell_eV": 0.29, "states": [{"charge": 1, "net_spin_μB": 0, "structure_in_HSE06": "One Sb lies on a 7-fold site of Hf, with 6 O at 1.95 to 2.10 Å.", "relaxation_energy_eV": {"HSE06": 1.48, "DD-r²SCAN": 1.62, "HISS": 1.75, "r²SCAN": 1.32}, "phonon_energy_meV": {"HSE06": 41, "DD-r²SCAN": 42, "HISS": 42, "r²SCAN": 43}, "Huang_Rhys_factor": {"HSE06": 32.0, "DD-r²SCAN": 35.0, "HISS": 38.0, "r²SCAN": 27.0}}, {"charge": 0, "net_spin_μB": 1, "structure_in_HSE06": "One Sb lies on a 7-fold site of Hf, with 7 O at 2.02 to 2.59 Å.", "relaxation_energy_eV": {"HSE06": 1.52, "DD-r²SCAN": 1.63, "HISS": 1.76, "r²SCAN": 1.31}, "phonon_energy_meV": {"HSE06": 36, "DD-r²SCAN": 36, "HISS": 36, "r²SCAN": 37}, "Huang_Rhys_factor": {"HSE06": 38.0, "DD-r²SCAN": 41.0, "HISS": 45.0, "r²SCAN": 31.0}}], "electron_capture": {"reaction": "Sb_Hf(+1) + e⁻ → Sb_Hf(0)", "centre": "attractive", "energy_released_eV": {"HSE06": 2.03, "DD-r²SCAN": 2.28, "HISS": 2.12, "r²SCAN": 1.7}, "barrier_rests_on_an_extended_curve_in": "HSE06, DD-r²SCAN, HISS and r²SCAN", "barrier_on_the_curves_eV": {"HSE06": 0.06, "DD-r²SCAN": 0.09, "HISS": 0.03, "r²SCAN": 0.04}, "Marcus's_barrier_eV": {"HSE06": 0.05, "DD-r²SCAN": 0.07, "HISS": 0.02, "r²SCAN": 0.03}, "emitted_light_eV": {"HSE06": 0.5, "DD-r²SCAN": 0.64, "HISS": 0.36, "r²SCAN": 0.39}, "absorbed_light_that_frees_the_carrier_eV": {"HSE06": 3.5, "DD-r²SCAN": 3.89, "HISS": 3.87, "r²SCAN": 3.02}, "doubts_on_the_cross_section": "An attractive centre often captures much faster through its hydrogen-like states.", "direct_multiphonon_cross_section_at_300_K_cm²": {"HSE06": 9.5e-15, "DD-r²SCAN": 4.3e-15, "HISS": 2.3e-14, "r²SCAN": 1.2e-14}, "its_range_among_the_hybrids_in_decades": 0.7, "in_HSE06": {"coupling_eV_per_u½Å": 0.014, "coupling_taken_at": "Sb_Hf(0)", "Sommerfeld_factor_at_300_K": 9.2, "coefficient_at_300_K_cm³_per_s": 8.3e-08, "cross_section_cm²": {"150 K": 1.5e-14, "450 K": 7.9e-15}, "its_activation_energy_near_300_K_eV": -0.01}}, "hole_capture": {"reaction": "Sb_Hf(0) + h⁺ → Sb_Hf(+1)", "centre": "neutral", "energy_released_eV": {"HSE06": 3.59, "DD-r²SCAN": 4.05, "HISS": 4.37, "r²SCAN": 2.77}, "Marcus's_barrier_eV": {"HSE06": 0.73, "DD-r²SCAN": 0.91, "HISS": 0.98, "r²SCAN": 0.4}, "emitted_light_eV": {"HSE06": 2.11, "DD-r²SCAN": 2.44, "HISS": 2.62, "r²SCAN": 1.45}, "its_width_at_0_K_eV": {"HSE06": 0.56, "DD-r²SCAN": 0.57, "HISS": 0.59, "r²SCAN": 0.55}, "absorbed_light_that_frees_the_carrier_eV": {"HSE06": 5.12, "DD-r²SCAN": 5.69, "HISS": 6.13, "r²SCAN": 4.08}, "direct_multiphonon_cross_section_at_300_K_cm²": {"HSE06": "under 1e-24", "DD-r²SCAN": "under 1e-24", "HISS": "under 1e-24", "r²SCAN": 5.5e-22}, "in_HSE06": {"coupling_eV_per_u½Å": 0.0017, "coupling_taken_at": "Sb_Hf(+1)", "Sommerfeld_factor_at_300_K": 1.0}}, "agreement_between_methods": {"the_level_lies": {"in the gap's upper half": "HSE06, DD-r²SCAN, HISS and r²SCAN"}, "the_lower_barrier_on_the_curves_is": {"the electron's": "HSE06, DD-r²SCAN, HISS and r²SCAN"}, "the_electron's_capture_is": {"inverted": "HSE06, DD-r²SCAN, HISS and r²SCAN"}, "the_hole's_capture_is": {"inverted": "HSE06, DD-r²SCAN, HISS and r²SCAN"}, "range_of_λ_among_the_hybrids_as_percent_of_its_mean": 16}, "atoms_in_HSE06": {"orbital_that_takes_the_carrier": "By Löwdin's projections at x = 0.5 and one k-point, which can make like atoms differ, it has 40% on Sb1 (mostly s), 9% on O1 (mostly p), 8% on O3 (mostly p) and 8% on O4 (mostly p), and 2% on the half of the atoms that is furthest from the defect.", "bonds_and_near_distances_that_change_most_Å_from_+1_to_0": ["O4–Sb1 2.011 → 2.334", "Hf1–O4 2.460 → 2.195", "Zr1–O3 2.455 → 2.266", "Sb1–O3 2.000 → 2.167", "O6–Sb1 2.100 → 2.209", "O1–Hf2 2.238 → 2.138"], "columns": "atom | place at x = 0, in Å from the defect's middle | move to x = 1, in Å | moments at x = 0 and 1, in μB | Bader charges likewise", "nearest_atoms": ["Sb1 | 0.00 0.00 0.00 | -0.07 0.03 -0.02 | 0.00 0.33 | 3.08 2.54", "O1 | -1.00 1.46 -0.81 | 0.00 0.21 0.01 | 0.00 0.12 | -1.33 -1.33", "O2 | 0.40 0.96 1.69 | 0.00 0.00 0.02 | 0.00 0.03 | -1.35 -1.35", "O3 | -1.40 -1.02 1.01 | -0.13 -0.04 0.14 | 0.00 0.11 | -1.33 -1.34", "O4 | 0.75 -1.30 -1.34 | 0.24 -0.20 -0.09 | 0.00 0.09 | -1.34 -1.36", "O5 | 1.60 0.95 -0.78 | 0.03 -0.01 -0.03 | 0.00 0.06 | -1.36 -1.35", "O6 | 1.17 -1.34 1.12 | -0.02 -0.06 0.03 | 0.00 0.05 | -1.37 -1.36", "O7 | -1.88 -1.19 -1.49 | 0.04 0.01 0.02 | 0.00 0.04 | -1.34 -1.35", "Hf1 | 2.53 -2.45 -0.10 | -0.02 0.03 -0.04 | 0.00 0.01 | 2.78 2.78", "Hf2 | -2.79 2.60 -0.09 | 0.00 0.03 -0.02 | 0.00 0.01 | 2.79 2.78", "Zr1 | -3.12 -0.02 2.44 | 0.01 -0.03 -0.01 | 0.00 0.01 | 2.74 2.74"]}, "curves_in_HSE06": {"columns": "x | Q in u½Å | the cell's energy in eV above its own minimum, of Sb_Hf(+1) | of Sb_Hf(0). Brackets mark a point that the curve leaves out, as one charge's electrons are changing their state there or before it, and a dash one that wasn't obtained.", "points": ["-1.09 | -3.03 | 2.635 | –", "-0.84 | -2.33 | 1.431 | –", "-0.58 | -1.61 | 0.631 | (2.528)", "-0.32 | -0.88 | 0.172 | (2.027)", "0.00 | 0.00 | 0.000 | 1.238", "0.25 | 0.69 | 0.090 | 0.703", "0.50 | 1.39 | 0.337 | 0.311", "0.75 | 2.08 | 0.711 | 0.077", "1.00 | 2.78 | 1.192 | 0.000", "1.34 | 3.72 | 1.991 | 0.136", "1.71 | 4.75 | 3.058 | 0.599", "2.08 | 5.78 | 4.351 | 1.406", "2.46 | 6.85 | 5.929 | 2.612"]}, "host_crystal": {"primitive_cell_Å": ["0.0000 5.0511 0.0000", "-0.0077 0.0000 5.0781", "5.2654 0.0000 -0.0080"], "supercell_matrix": [[-2, 1, -1], [1, -2, -1], [-1, -2, 1]], "nearest_image_Å": 12.5, "means_over_directions_in_r²SCAN": {"optical_permittivity": 4.88, "static_permittivity": 23.6, "mean_longitudinal_optical_phonon_meV": 83}, "masses_of_one_band_and_valley_in_HSE06": {"electron": {"density_of_states": 1.8, "harmonic_mean": 1.8}, "hole": {"density_of_states": 2.5, "harmonic_mean": 1.7}}}, "notes_on_the_results": {"notes_with_values_in_HSE06_unless_they_name_another_method": ["Sb_Hf(0) is never the lowest charge (a negative U), by at least 0.35 eV: +1 and -1 are equal at 3.25 eV from the valence band's edge."]}, "run_times": ["HSE06 relaxation and search for lower electronic states in our DFT code, 3 runs (144 atoms): 26 to 30 s each on one H100.", "HSE06 in our DFT code: both charges' relaxations, the points of both curves, and the searches for lower electronic states (144 atoms): 259 s on one H100.", "HSE06 relaxation of the perfect supercell, and band edges in the primitive cell, in our DFT code (144 atoms): 24 s on one H200.", "HSE06 electron–phonon couplings with the band edges in our DFT code (144 atoms): 145 s on one H100.", "DD-r²SCAN in our DFT code: both charges' relaxations, the points of both curves, and the searches for lower electronic states (144 atoms): 227 s on one H100.", "DD-r²SCAN relaxation of the perfect supercell, and band edges in the primitive cell, in our DFT code (144 atoms): 24 s on one H200.", "HISS in our DFT code: both charges' relaxations, the points of both curves, and the searches for lower electronic states (144 atoms): 237 s on one H100.", "HISS relaxation of the perfect supercell, and band edges in the primitive cell, in our DFT code (144 atoms): 34 s on one H200.", "r²SCAN in our DFT code: both charges' relaxations, the points of both curves, and the searches for lower electronic states (144 atoms): 1,085 s on 32 vCPUs (Intel Xeon).", "r²SCAN relaxation of the perfect supercell, and band edges in the primitive cell, in our DFT code (144 atoms): 17 s on 32 vCPUs (AMD EPYC)."]}